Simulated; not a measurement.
{"formula": "Hf3AuGa3", "space_group": "C2/m", "property": "electric field gradients and quadrupole couplings", "method": {"name": "r²SCAN", "program": "dft", "known_error": "These runs use's own PAW data, which differ from the ground state's."}, "notes": ["The gradients are for atoms at rest. Vzz is the tensor's principal value of largest size. A coupling is the size of eQVzz/h, for the isotope's tabulated quadrupole moment Q (Stone, IAEA, INDC(NDS)-0833, 2021). A site's number counts its element's sites in the structure's order.", "Spin–orbit coupling is left out, which can move the gradients at and beside Hf and Au. In our tests it moved some heavy elements' by next to nothing, and Bi's in Bi₂Se₃ by over half."], "caution": "Some of these results are doubtful; see the notes after them.", "values": {"sites": {"Hf1": {"Vzz_1e21_V_per_m2": -9.91, "asymmetry": 0.82, "isotope": "177Hf", "quadrupole_coupling_size_MHz": 807, "highest_NQR_line_MHz": 161}, "Hf2": {"Vzz_1e21_V_per_m2": 7.56, "asymmetry": 0.6, "isotope": "177Hf", "quadrupole_coupling_size_MHz": 616, "highest_NQR_line_MHz": 127}, "Hf3": {"Vzz_1e21_V_per_m2": 7.94, "asymmetry": 0.67, "isotope": "177Hf", "quadrupole_coupling_size_MHz": 647, "highest_NQR_line_MHz": 132}, "Au": {"Vzz_1e21_V_per_m2": 18.6, "asymmetry": 0.41, "Vzz_axis": "at 73° to its shortest bond (to Ga)", "isotope": "197Au", "quadrupole_coupling_size_MHz": 246, "highest_NQR_line_MHz": 126}, "Ga1": {"Vzz_1e21_V_per_m2": 3.69, "asymmetry": 0.52, "isotope": "69Ga", "quadrupole_coupling_size_MHz": 15.3, "highest_NQR_line_MHz": 7.97}, "Ga2": {"Vzz_1e21_V_per_m2": -2.09, "asymmetry": 0.5, "isotope": "69Ga", "quadrupole_coupling_size_MHz": 8.66, "highest_NQR_line_MHz": 4.5}, "Ga3": {"Vzz_1e21_V_per_m2": -3.8, "asymmetry": 0.75, "isotope": "69Ga", "quadrupole_coupling_size_MHz": 15.7, "highest_NQR_line_MHz": 8.56}}}, "structure": {"cell": {"a": 10.213, "b": 4.016, "c": 13.191, "beta": 108.77}, "sites": [["Hf", "4i", 0.0119, 0, 0.3674], ["Hf", "4i", 0.1108, 0, 0.9237], ["Hf", "4i", 0.2356, 0, 0.2201], ["Au", "4i", 0.2708, 0, 0.6147], ["Ga", "4i", 0.3758, 0, 0.4559], ["Ga", "4i", 0.3859, 0, 0.9274], ["Ga", "4i", 0.4905, 0, 0.7788]], "relaxed_in": "r²SCAN", "starting_structure": "a guess, made by putting other elements into a known structure and scaling its cell"}, "ground_state": {"method": "r²SCAN", "program": "dft", "energy_above_hull_meV_per_atom": 36, "magnetic_order": "none"}, "notes_on_the_results": {"notes": ["By Löwdin's projections in the DFT code, Au's d orbitals hold 9.47 electrons, and dxy + dx²−y² − (dxz + dyz)/2 − dz² is −0.03, with z along the axis of Vzz. These counts move charge from anions to cations, so they compare only between sites with like neighbours, and to about 0.03 electron. A positive imbalance makes Vzz more positive, but uneven p orbitals, which aren't counted, often outweigh it.", "The gradient at Au is less sure than the known error says. Those of linear gold(I) were 11 to 38% too small, and those of square-planar gold(III) up to 1.9 mm/s off, most of all where the measured one is near zero.", "At Hf1, Hf2, Hf3, Ga1, Ga2 and Ga3, a coarser mesh of k-points may change the gradient by up to a quarter, or by 0.04 × 10²¹ V/m² where it is small.", "Where the asymmetry is near 1, Vzz's sign and axis say little."]}, "run_times": {"this_property": ["r²SCAN single point with electric field gradients (14 atoms, 800 k-points): 43 s on 16 vCPUs (Intel Xeon).", "r²SCAN single point with electric field gradients on a coarser k-mesh as a check (14 atoms, 400 k-points): 2.2 min on 4 vCPUs (Intel Xeon).", "r²SCAN single point (14 atoms, 400 k-points): 44 s on 16 vCPUs (Intel Xeon).", "Together these used 32 vCPU-minutes."]}}